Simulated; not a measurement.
{"title": "Diffusion of Zr through RhSi, by Rh vacancies", "series": ["Guests in RhSi, on the Rh site", "Zr in silicides, on a metal's site"], "method": "Plane-wave PAW DFT in our DFT code, in a neutral periodic cell of the ideal crystal, of fixed size, at 0 K, with no zero-point energy or spin–orbit coupling. The learned potential PET-OMat-S 1.0 proposed starting structures, and gives none of the values. r²SCAN relaxed them with quicker settings: a 2×2×2 k-mesh, a smearing of 0.2 eV, coarser grids, larger cores for a host's late metals, and plane waves that fade out around 390 eV. r²SCAN's energies are single points at those structures, on a 6×6×5 mesh (interpolated from a coarser one) with that cutoff at 450 eV and a search for lower electronic and magnetic states, and are extrapolated from a smearing of 0.1 eV to none. PBEsol, RPBE and optB86b-vdW gave single points on the coarse mesh, with spin only where r²SCAN has moments and with those structures stretched to each one's own lattice, and take r²SCAN's correction for the mesh.", "search": "The potential found 19 forms and tried 88 paths between them. r²SCAN then made 25 relaxations, screened the saddles that could matter by single points, and made 30 climbing-image elastic bands, from bent starts. No saddle's vibrations were calculated. The search allows one vacancy, within 5.2 Å of the guest, and at most one host atom on a wrong site, so it leaves out clusters of vacancies. This is diffusion through the perfect lattice, while in a real film grain boundaries are often much faster.", "definitions": "The migration barrier is the highest saddle of the lowest path found on which the guest can travel without end, over the defect's lowest form. The pair has to travel as a whole, so the vacancy must also get round the guest, or leave it and come back. A binding energy is positive where the two attract. The activation energies are the highest saddle over the lone guest on its site, with and without the cost of making the vacancy, and hold at low temperature while few guests are paired. But where a vacancy costs less than the binding energy, most guests on these sites are paired in equilibrium, so the one with equilibrium vacancies counts from the pair, and equals the migration barrier. Clusters aren't allowed for. A guest that prefers another sort of site has to pay that difference too. A removed host atom goes to a reservoir at either of two limits. Each is where the host meets that pure element (face-centred cubic Rh; diamond-cubic Si) or, if that comes first, where the other element's vacancies cost nothing. Each method has its own limits, which are named as in r²SCAN. These are outer bounds, which ignore antisites, the host's other compounds and any that the guest would form. A relaxation volume is by how much the defect would swell the crystal at a fixed shape (which the bulk modulus also assumes), and directions are on the conventional cell's three axes.", "known_errors": "Against measurements, the main method's activation energies with equilibrium vacancies, taken at a pure element's chemical potential or midway between the two and not at these records' narrower limits, were 51% off on average (2.25 eV, and at worst 101% too high, for Mo in MoSi₂) for 10 cases in TiC, ZrC, NbC, NiAl, MoSi₂, TiSi₂, CoSi₂ and TiN, and 9 were too high. That misses our mark for the values. The other functionals erred alike. The cell's size and the search's limits explain a part. The rest, which wasn't tested, is probably that real samples are off stoichiometry, and diffuse by clusters of defects or along boundaries. So diffusion in a real film may be many decades faster. The barrier wasn't checked apart from the other terms. In tests, a final mesh 1.6 times as dense moved 9 barriers by 0.01 eV on average (0.4% of their size, and 0.03 eV at most), and 21 vacancies' formation energies by 0.03 eV on average (1.4% of their size, and 0.13 eV at most). Cells of twice the size moved 14 barriers by 0.09 eV on average (3.0% of their size, and 0.39 eV at most), and 12 vacancies' formation energies by 0.07 eV on average (2.3% of their size, and 0.29 eV at most). VASP in our DFT code's place moved 7 barriers by 0.01 eV on average (0.3% of their size, and 0.02 eV at most), and 4 vacancies' formation energies by 0.01 eV on average (0.3% of their size, and 0.02 eV at most). The search can miss a lower path or form. Of 53 routes that a test searched again, twice as hard and with other potentials, 4 ended with a saddle or a resting form over 0.1 eV lower, and 2 with one that much higher, by up to 23% of the barrier. Binding energies are less sure in proportion. The denser mesh moved 7 of them by 0.03 eV on average (9% of their size, and 0.06 eV at most), and the larger cells moved 10 by 0.04 eV (10%, and 0.14 eV at most).", "doubts": ["Some of these results are doubtful; see the notes after them."], "host": {"name": "RhSi", "structure": "MnP type", "space_group": "Pnma (62)", "r²SCAN lattice constants, Å": [5.545, 3.092, 6.376], "r²SCAN bulk modulus, GPa": 218, "supercell": "96 sites, at least 11.26 Å from their images", "formation energy, eV per atom": {"r²SCAN": -0.85, "PBEsol": -0.88, "RPBE": -0.79, "optB86b-vdW": -0.78}, "r²SCAN mean Bader charges, e": {"Rh": -0.81, "Si": 0.81}, "r²SCAN chemical potentials, in eV from the pure elements'": {"Rh-rich": {"Rh": 0.0, "Si": -1.69}, "Si-rich": {"Rh": -1.69, "Si": 0.0}}}, "values": {"migration barrier, eV": {"r²SCAN": 2.72, "PBEsol": 2.78, "RPBE": 2.45, "optB86b-vdW": 2.58}, "vacancy's formation energy, eV": {"against pure Rh": {"r²SCAN": 2.96, "PBEsol": 2.87, "RPBE": 2.72, "optB86b-vdW": 2.73}, "Rh-rich": {"r²SCAN": 2.96, "PBEsol": 2.87, "RPBE": 2.72, "optB86b-vdW": 2.73}, "Si-rich": {"r²SCAN": 1.27, "PBEsol": 1.1, "RPBE": 1.14, "optB86b-vdW": 1.16}}, "activation energy with equilibrium vacancies, eV": {"Rh-rich": {"r²SCAN": 5.25, "PBEsol": 5.16, "RPBE": 4.8, "optB86b-vdW": 4.91}, "Si-rich": {"r²SCAN": 3.55, "PBEsol": 3.39, "RPBE": 3.22, "optB86b-vdW": 3.34}}, "binding energy of the lowest pair, eV": {"r²SCAN": 0.44, "PBEsol": 0.5, "RPBE": 0.38, "optB86b-vdW": 0.4}, "activation energy at a fixed concentration of vacancies, eV": {"r²SCAN": 2.28, "PBEsol": 2.28, "RPBE": 2.08, "optB86b-vdW": 2.18}, "r²SCAN binding energy of a pair 4.48 Å apart, partly with the quicker settings, eV": 0.24, "the path's highest hop that moves the guest": {"in which": "the guest moves 2.26 Å", "its top over the lowest pair, eV": {"r²SCAN": 1.02, "PBEsol": 1.28, "RPBE": 1.01, "optB86b-vdW": 1.06}}, "directions": "That barrier is for travel along [0 1 0] or any equivalent. A vacancy that goes further than 5.2 Å from the guest wasn't tried, and might open more directions at that barrier.", "migration barrier within the (0 0 1) plane or any equivalent (an upper bound), eV": {"r²SCAN": 2.93, "PBEsol": 3.01, "RPBE": 2.64, "optB86b-vdW": 2.76}, "migration barrier in all three dimensions (an upper bound), eV": {"r²SCAN": 3.71, "PBEsol": 3.78, "RPBE": 3.36, "optB86b-vdW": 3.47}, "agreement": "r²SCAN, PBEsol, RPBE and optB86b-vdW put the migration barrier from 2.45 to 2.78 eV, a spread of 12% of r²SCAN's value."}, "rates": {"about": "Each is log₁₀ of a rate in s⁻¹, as ν exp(−E/kT) with that functional's energy. ν is 3.9 THz, the frequency in a sine-shaped well of the limiting hop's r²SCAN height, length and mass. That leaves out the entropy and the number of equivalent hops, which can add two or more decades, and an error of 0.1 eV is 0.75 decades at 400 °C.", "one pair's passages over the highest saddle": {"100 °C": {"r²SCAN": -24.1, "PBEsol": -24.9, "RPBE": -20.5, "optB86b-vdW": -22.2}, "400 °C": {"r²SCAN": -7.8, "PBEsol": -8.2, "RPBE": -5.8, "optB86b-vdW": -6.7}, "800 °C": {"r²SCAN": -0.2, "PBEsol": -0.5, "RPBE": 1.1, "optB86b-vdW": 0.5}}}, "the lowest form, in r²SCAN": {"form": "The guest is on a site of Rh, 0.54 Å from its centre. Empty or shared sites: Si (1.9 Å from the guest), Rh (4.0 Å from the guest). An atom of Si (3.1 Å from the guest) lies off the sites, 2.34 Å from an atom of Rh.", "guest's nearest atoms' distances, Å": {"Si": [2.67, 2.67, 2.76, 2.8, 2.92, 3.14], "Rh": [2.72, 2.77, 2.8, 3.05, 3.1, 3.19]}, "guest's Bader charge, e": 1.64, "guest's Bader volume, Å³": 13.2, "guest's moment, μB": 0.0, "relaxation volume, Å³": 2.8, "atoms around the guest (x y z from it, Å)": "Si -0.71 -1.51 2.08; Si -0.70 1.56 2.06; Rh -2.47 0.01 1.12; Si 2.18 -1.60 -0.57; Rh 0.35 -1.61 -2.22; Rh 0.33 1.69 -2.20; Si 2.19 1.66 -0.56; Si 1.28 0.03 2.62; Rh 0.36 -3.00 0.42; Rh 0.37 3.05 0.41; Si -1.84 0.66 -2.46; Rh 3.05 0.03 0.94"}, "the highest saddle, in r²SCAN": {"on a hop in which": "an atom of Rh moves 2.82 Å and an atom of Si moves 1.16 Å", "guest's nearest atoms' distances, Å": {"Si": [2.57, 2.59, 2.67, 2.72, 2.8, 2.89], "Rh": [2.78, 2.93, 2.99, 3.0, 3.3]}, "guest's Bader charge, e": 1.56, "guest's Bader volume, Å³": 13.3, "guest's moment, μB": 0.0, "relaxation volume, Å³": 8.8, "atoms around the guest (x y z from it, Å)": "Si 2.02 1.53 -0.43; Si -2.08 -0.26 -1.52; Si -0.99 1.31 2.11; Si 1.90 -1.90 -0.45; Rh -0.01 -1.85 -2.08; Si -0.98 -1.69 2.01; Si 1.01 -0.22 2.70; Rh -2.75 -0.23 1.00; Rh 2.79 -0.22 1.05; Rh 0.13 2.94 0.58; Rh 0.07 -3.26 0.50; Rh -1.41 1.61 -2.61"}, "path": {"about": "Energies here are r²SCAN's with the quicker settings, over form A, which is the lowest with the final ones. These hops can be repeated without end, and each round advances the guest by 1.55 Å along [0 1 0] on average.", "forms": {"A": {"energy, eV": 0.0, "form": "The guest is on a site of Rh, 0.54 Å from its centre. Empty or shared sites: Si (1.9 Å from the guest), Rh (4.0 Å from the guest). An atom of Si (3.1 Å from the guest) lies off the sites, 2.34 Å from an atom of Rh."}, "B": {"energy, eV": 2.04, "form": "The guest is on a site of Rh, 0.63 Å from its centre. Empty or shared sites: Si (1.8 Å from the guest), Rh (3.9 Å from the guest), Rh (3.9 Å from the guest). An atom of Si (2.9 Å from the guest) lies off the sites, 2.2 Å from an atom of Rh. An atom of Rh (3.4 Å from the guest) lies off the sites, 2.2 Å from an atom of Si."}, "C": {"energy, eV": 0.49, "form": "The guest is on a site of Rh, 0.37 Å from its centre. Empty site: Rh (2.6 Å from the guest)."}}, "hops": [{"from": "A", "to": "B", "in which": "an atom of Rh moves 2.02 Å", "top, eV": 2.17}, {"from": "B", "to": "A", "in which": "an atom of Rh moves 2.02 Å", "top, eV": 2.17}, {"from": "A", "to": "C", "in which": "an atom of Rh moves 2.82 Å and an atom of Si moves 1.16 Å", "top, eV": 2.72}, {"from": "C", "to": "C", "in which": "the guest moves 2.26 Å", "top, eV": 0.99}, {"from": "C", "to": "A", "in which": "an atom of Rh moves 2.82 Å and an atom of Si moves 1.16 Å", "top, eV": 2.72}]}, "notes_on_the_results": {"doubts": ["In r²SCAN the guest and a vacancy on the Rh sites still attract by 0.24 eV when 4.48 Å apart. If that comes from the cell's size, that site's solution, binding and activation energies are off by up to as much.", "A host atom's hop limits the path, and atoms can take wrong sites well under its top. Cycles with two host atoms on wrong sites weren't tried, so the barrier is an upper bound.", "The host's atoms are arranged otherwise in the lowest pair than round the lone vacancy. The other methods take r²SCAN's choice for each, which may itself make their binding energies differ."]}, "run_times": ["r²SCAN relaxation of the perfect supercell, in our DFT code (96 atoms): 36 s on 16 vCPUs (AMD EPYC).", "r²SCAN single points at the full cutoff, on the fine mesh with a search for lower electronic states, and on the coarse mesh, in our DFT code, 11 runs (95 to 96 atoms): 26 to 65 s each on one H100.", "single points in PBEsol, RPBE, optB86b-vdW, in our DFT code, 4 runs (95 to 96 atoms): 8 to 33 s each on one H100.", "relaxations of a reference crystal or molecule in each functional, in our DFT code, 8 runs (1 to 8 atoms): 6 to 69 s each on 8 vCPUs (AMD EPYC).", "a search for forms and paths with the learned potential PET-OMat-S 1.0, which only proposes structures (95 atoms): 1,026 s on 8 vCPUs (AMD EPYC).", "a stretch of the search for the lowest path, which is many r²SCAN relaxations and elastic bands, in our DFT code (95 atoms): 474 s on one H100.", "a search for single sites' forms with the learned potential PET-OMat-S 1.0, which only proposes structures, 2 runs (95 to 96 atoms): 43 to 259 s each on 4 vCPUs (AMD EPYC, Intel Xeon).", "r²SCAN relaxations of one site, in our DFT code, 2 runs (95 to 96 atoms): 46 to 76 s each on 8 vCPUs (AMD EPYC, AMD EPYC 9755)."]}